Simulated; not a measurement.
{"formula": "Al2VBr8", "space_group": "C2/c", "property": "magnetic ordering temperature, exchange couplings and magnons", "method": {"name": "r²SCAN+U+rVV10 (U = 1 eV on V) fit to collinear orders' energies, with a classical Monte Carlo", "program": "The DFT code and UppASD 6.0.2", "known_error": "On oxides and fluorides with a U it was mostly too low, and came within a quarter of the measured ordering temperature for 7 of 9 in our first test but only 1 of 11 in a second, where it gave 0.1 to 2 times the measured one, and it was far too high for a ferromagnetic iodide."}, "notes": ["These values belong to the calculated collinear order, which may well not be the real one, and another order would have others.", "The couplings are from the energies of collinear orders, with the relaxed crystal held. 11 runs were made, in cells of up to 44 atoms. The k-meshes have 12 to 18 points.", "The model leaves out anisotropy, which can hold a collinear order against a small gain.", "The Curie–Weiss temperature is much rougher than an ordering temperature, and can have the wrong sign where couplings compete.", "A coupling's neighbours are the number of such pairs that an atom of its first site has, on average.", "With the same couplings, quantum spins S would have mean-field and Curie–Weiss temperatures (S + 1)/S times as large as these classical ones.", "With a U the couplings and magnons may still be too strong. Classical spins order too low, which can hide that in the temperature.", "The remaining notes are on the crystal's structure and ground state.", "In our tests on five chlorides and bromides, the gap in r²SCAN with a U was up to 1.5 eV too narrow.", "r²SCAN+U+rVV10 can choose the wrong magnetic order, or give one to a crystal that really has none."], "caution": "Some of these results are doubtful; see the notes after them.", "structure": {"cell": {"a": 18.051, "b": 7.9, "c": 12.342, "beta": 131.64}, "sites": [["Al", "8f", 0.0877, 0.2532, 0.0326], ["V", "4e", 0, 1.007, 0.25], ["Br", "8f", 0.0734, 0.231, 0.6923], ["Br", "8f", 0.0884, 0.2543, 0.2228], ["Br", "8f", 0.1596, 0.0083, 0.0298], ["Br", "8f", 0.166, 0.4899, 0.0521]], "relaxed_in": "r²SCAN+U+rVV10 (U = 1 eV on V)", "starting_structure": "a guess, made by putting other elements into another crystal's structure, and relaxing or resizing it with learned potentials"}, "values": {"neel_temperature_K": null, "mean_field_temperature_K": null, "curie_weiss_temperature_K": -3.2, "model_keeps_the_order": false, "magnon_bandwidth_meV": null, "mean_spins_with_what_they_induce_μB": {"V": 3.0}, "chief_couplings": [{"pair": "V–V", "distance_Å": 6.17, "neighbours": 2, "spins": "opposed", "J_meV": -0.33}, {"pair": "V–V", "distance_Å": 7.76, "neighbours": 2, "spins": "opposed", "J_meV": -0.02}, {"pair": "V–V", "distance_Å": 7.88, "neighbours": 2, "spins": "opposed", "J_meV": -0.02}, {"pair": "V–V", "distance_Å": 7.9, "neighbours": 2, "spins": "parallel", "J_meV": -0.03}]}, "ground_state": {"method": "r²SCAN+U+rVV10", "program": "dft", "energy_above_hull_meV_per_atom": 0, "magnetic_order": "antiferromagnetic"}, "notes_on_the_results": {"notes": ["They are fitted to E = −Σ J e·e over pairs of unit vectors, so a positive J favours parallel spins. There are 4 couplings, out to 7.9 Å, which take in those of longer bonds. The fit misses the energies by 0.00 meV per spin, where those energies span 0.77 meV per spin.", "All of one atom's couplings add up to: V +0.68 meV. In such a sum each counts as positive where it favours this order. In the model, parallel spins lie 0.75 meV per spin above this order, with the structure held.", "Cooled in UppASD, the model ends in a spiral or canted state, 0.03 meV per spin below this order. That gain is 7.3% of the cooled state's energy. In that state the V–V pairs at 7.76 Å that are opposed in this order have a mean cosine of −0.38, and the V–V pairs at 7.90 Å that are parallel in this order have a mean cosine of −0.71.", "In a classical Monte Carlo (UppASD) the cooled state orders at 1.0 K, against 2.8 K in mean field. Since that state isn't the collinear order that was calculated, neither of its temperatures is given as a value."]}, "run_times": {"this_property": ["r²SCAN+U+rVV10 single point, 11 runs (spin-polarised): from 10 s (22 atoms, 18 k-points) to 45 s (44 atoms, 12 k-points) on 16 vCPUs, summing to 4.7 min.", "UppASD, classical Heisenberg Monte Carlo temperature scan with the model's ground state (2 spins and 8 couplings per cell, supercells of some thousands of spins): 33 s on 16 vCPUs (AMD EPYC).", "Together these used 84 vCPU-minutes."]}}